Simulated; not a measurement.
{"formula": "Cu2HgSiS4", "space_group": "Pmn2_1", "property": "electronic permittivity and Born charges", "method": {"name": "HSE06 perturbation theory, with the ions held, on the structure from r²SCAN", "program": "dft", "known_error": "In our tests of HSE06 on 19 crystals without moments, the electronic permittivity was typically 2% from the measured one, and at worst 35% too low."}, "notes": ["The structure's stability wasn't tested in HSE06.", "The values leave out spin–orbit coupling.", "The remaining notes are on the crystal's structure and ground state.", "r²SCAN puts Cu's and Ag's filled d levels too high, so such a compound's gap is typically 0.6 to 1.1 eV too narrow, and can close."], "caution": "Some of these results are doubtful; see the notes after them.", "structure": {"cell": {"a": 7.611, "b": 6.447, "c": 6.267}, "sites": [["Cu", "4b", 0.2489, 0.1734, 0], ["Hg", "2a", 0, 0.3479, 0.4949], ["Si", "2a", 0, 0.6812, 0.0056], ["S", "2a", 0, 0.3575, 0.0894], ["S", "2a", 0, 0.7117, 0.6648], ["S", "4b", 0.2228, 0.8407, 0.1362]], "relaxed_in": "r²SCAN", "starting_structure": "a calculated one from the Materials Project"}, "values": {"electronic_permittivity": null, "refractive_index": null, "principal_refractive_indices": null, "birefringence": null, "reflectance_below_the_gap": null, "electronic_polarisability_Å3_per_formula_unit": null, "electronic_permittivity_tensor": null, "born_charges_e": null}, "ground_state": {"method": "r²SCAN", "program": "dft", "energy_above_hull_meV_per_atom": 0, "magnetic_order": "none"}, "notes_on_the_results": {"notes": ["The numbers that follow are only as calculated, and are too unsure to count as results. The response to a field didn't converge with the k-points of our usual mesh, and no finer one was run.", "Electronic permittivity ε∞, with the ions held: 6.71 along a, 6.36 along b and 6.84 along c, with a mean of 6.63. Well below the gap and above the vibrations, the mean gives a refractive index of 2.576, and the birefringence is 0.094.", "Born charges in e, as means over directions: Cu +0.77, Hg +2.58 (principal values +2.18, +2.70 and +2.85), Si +2.89 (principal values +2.52, +3.07 and +3.08), S1 −1.71 (principal values −2.58, −1.55 and −1.01), S2 −1.77 (principal values −2.79, −1.55 and −0.98), S3 −1.76 (principal values −2.74, −1.48 and −1.07).", "Where the gap without exact exchange is narrow or closed, as it is here, HSE06's electronic permittivity can be far off."]}, "run_times": {"this_property": ["HSE06 single point (16 atoms, 36 k-points): 2.4 min on 16 vCPUs (AMD EPYC).", "HSE06 DFPT permittivity and Born charges with their ground state (16 atoms, 36 k-points): 21 min on 16 vCPUs (AMD EPYC).", "Together these used 6.2 vCPU-hours."]}}